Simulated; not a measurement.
{"series": "Mg on Si's site in different crystals, at a charge of −2, as a scatterer of heat", "what_changes": "the host, in order of its own conductivity", "about": "These values are gathered from the members' own records, and the series may have further members that aren't given here. A pair of members is compared in the methods that have both. The methods disagree on it if two put it in opposite orders, each by more than any stated margin, and it's otherwise too close to tell if one is within that margin. Signs are counted likewise. A percentage is null where the mean size is within the margin. Agreement between methods doesn't show that they're right.", "quantities": [{"quantity": "the thermal resistivity that 1e20 defects per cm³ add at 300 K, in m K/kW", "methods_and_checks": ["Each value is from VASP's force constants in that method, our T-matrix for one defect, and phono3py's Boltzmann equation, with our own sum over the three lowest branches. HSE06 and PBEsol take part of their force constants from r²SCAN, so the three aren't independent. Scattering by free carriers is left out, and for dopants that give them the measured added resistivity is typically four times r²SCAN's. For other impurities r²SCAN's is typically off by a factor of 1.6, either way. Both missed our pass mark of 1.5. Defects nearly always lower the conductivity, so the tally of signs says little here."], "members": [{"member": "ordered SiGe", "r²SCAN": 11.6, "HSE06": 11.3, "PBEsol": 14.1}, {"member": "Si", "r²SCAN": 5.52, "HSE06": 5.38, "PBEsol": 7.2}, {"member": "β-Si3N4", "note": "Our conductivity of pure β-Si3N4 is 1.5 to 2 times the measured one.", "r²SCAN": 4.24, "HSE06": 4.31, "PBEsol": 5.31}, {"member": "4H-SiC", "note": "It's at 2a (0, 0, 0).", "r²SCAN": 1.11, "HSE06": 1.09, "PBEsol": 1.16}, {"member": "3C-SiC", "r²SCAN": 1.08, "HSE06": 1.08, "PBEsol": 1.17}], "agreement": {"all methods": {"on_each_member's_sign": {"agree": 5, "disagree": 0}, "on_each_pair's_order": {"agree": 9, "disagree": 1}}, "HSE06 against r²SCAN": {"on_each_member's_sign": {"agree": 5, "disagree": 0}, "on_each_pair's_order": {"agree": 10, "disagree": 0}, "mean_difference": -0.078, "mean_absolute_difference_as_percent_of_the_mean_size": 2.3, "mean_absolute_difference_in_changes_between_members_as_percent_of_their_mean_size": 3.5}, "PBEsol against r²SCAN": {"on_each_member's_sign": {"agree": 5, "disagree": 0}, "on_each_pair's_order": {"agree": 9, "disagree": 1}, "mean_difference": 1.08, "mean_absolute_difference_as_percent_of_the_mean_size": 22.9, "mean_absolute_difference_in_changes_between_members_as_percent_of_their_mean_size": 25.5}}}, {"quantity": "the fall in the conductivity, as a mean over directions, at 300 K with 1e20 defects per cm³, in per cent", "methods_and_checks": ["Each value is from VASP's force constants in that method, our T-matrix for one defect, and phono3py's Boltzmann equation, with our own sum over the three lowest branches. HSE06 and PBEsol take part of their force constants from r²SCAN, so the three aren't independent. Scattering by free carriers is left out, and for dopants that give them the measured added resistivity is typically four times r²SCAN's. For other impurities r²SCAN's is typically off by a factor of 1.6, either way. Both missed our pass mark of 1.5. Defects nearly always lower the conductivity, so the tally of signs says little here."], "members": [{"member": "ordered SiGe", "r²SCAN": 59.8, "HSE06": 60.0, "PBEsol": 60.2}, {"member": "Si", "r²SCAN": 46.7, "HSE06": 47.4, "PBEsol": 47.8}, {"member": "β-Si3N4", "note": "Our conductivity of pure β-Si3N4 is 1.5 to 2 times the measured one.", "r²SCAN": 46.9, "HSE06": 47.2, "PBEsol": 46.6}, {"member": "4H-SiC", "note": "It's at 2a (0, 0, 0).", "r²SCAN": 31.4, "HSE06": 33.2, "PBEsol": 32.5}, {"member": "3C-SiC", "r²SCAN": 34.1, "HSE06": 35.9, "PBEsol": 35.2}], "agreement": {"margin": 1.0, "all methods": {"on_each_member's_sign": {"agree": 5, "disagree": 0}, "on_each_pair's_order": {"agree": 9, "disagree": 0, "too_close_to_tell": 1}}, "HSE06 against r²SCAN": {"on_each_member's_sign": {"agree": 5, "disagree": 0}, "on_each_pair's_order": {"agree": 9, "disagree": 0, "too_close_to_tell": 1}, "mean_difference": 0.96, "mean_absolute_difference_as_percent_of_the_mean_size": 2.2, "mean_absolute_difference_in_changes_between_members_as_percent_of_their_mean_size": 6.8}, "PBEsol against r²SCAN": {"on_each_member's_sign": {"agree": 5, "disagree": 0}, "on_each_pair's_order": {"agree": 9, "disagree": 0, "too_close_to_tell": 1}, "mean_difference": 0.68, "mean_absolute_difference_as_percent_of_the_mean_size": 1.8, "mean_absolute_difference_in_changes_between_members_as_percent_of_their_mean_size": 5.0}}}, {"quantity": "the guest's mean stiffness against being moved alone, as a change in per cent from that of the atom that it replaces", "methods_and_checks": ["Each value is from VASP's force constants in that method, our T-matrix for one defect, and phono3py's Boltzmann equation, with our own sum over the three lowest branches. HSE06 and PBEsol take part of their force constants from r²SCAN, so the three aren't independent. Scattering by free carriers is left out, and for dopants that give them the measured added resistivity is typically four times r²SCAN's. For other impurities r²SCAN's is typically off by a factor of 1.6, either way. Both missed our pass mark of 1.5."], "members": [{"member": "ordered SiGe", "r²SCAN": -34.0, "HSE06": -36.0, "PBEsol": -35.0}, {"member": "Si", "r²SCAN": -38.0, "HSE06": -39.0, "PBEsol": -39.0}, {"member": "β-Si3N4", "note": "Our conductivity of pure β-Si3N4 is 1.5 to 2 times the measured one.", "r²SCAN": -49.0, "HSE06": -50.0, "PBEsol": -50.0}, {"member": "4H-SiC", "note": "It's at 2a (0, 0, 0).", "r²SCAN": -45.0, "HSE06": -46.0, "PBEsol": -45.0}, {"member": "3C-SiC", "r²SCAN": -43.0, "HSE06": -45.0, "PBEsol": -44.0}], "agreement": {"margin": 2.0, "all methods": {"on_each_member's_sign": {"agree": 5, "disagree": 0}, "on_each_pair's_order": {"agree": 9, "disagree": 0, "too_close_to_tell": 1}}, "HSE06 against r²SCAN": {"on_each_member's_sign": {"agree": 5, "disagree": 0}, "on_each_pair's_order": {"agree": 9, "disagree": 0, "too_close_to_tell": 1}, "mean_difference": -1.4, "mean_absolute_difference_as_percent_of_the_mean_size": 3.3, "mean_absolute_difference_in_changes_between_members_as_percent_of_their_mean_size": 8.1}, "PBEsol against r²SCAN": {"on_each_member's_sign": {"agree": 5, "disagree": 0}, "on_each_pair's_order": {"agree": 9, "disagree": 0, "too_close_to_tell": 1}, "mean_difference": -0.8, "mean_absolute_difference_as_percent_of_the_mean_size": 1.9, "mean_absolute_difference_in_changes_between_members_as_percent_of_their_mean_size": 5.4}}}]}